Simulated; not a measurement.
{"formula": "NbRuSb", "space_group": "F-43m", "property": "second-order optical susceptibility", "method": {"name": "r²SCAN perturbation theory to third order, for the electrons at low frequency with the ions held", "program": "The DFT code, with our own scripts for the figures over directions", "known_error": "In our tests on CdTe, ZnGeP₂, GaAs and ZnO, whose gaps in r²SCAN are under 1.5 eV, the largest entries were 1.2, 1.2, 1.35 and 3.2 times those measured with infrared light (ZnO's by Zu et al., arXiv:2304.14532), and a smaller entry was far rougher."}, "notes": ["The response has local fields but no excitons, and keeps r²SCAN's own gap, which is about 0.6 eV on its k-mesh, though a mesh can miss the band edges.", "d is half of χ⁽²⁾, in Voigt's notation with x, y and z along a, b and c. Symmetry, and Kleinman's at low frequency, gives the entries that aren't listed, and all change sign in the inverted crystal.", "A powder's d is Kurtz and Perry's root mean square over orientations, which ignores phase matching. The largest d is a size, without its sign.", "A direction in square brackets is a lattice vector's.", "The values leave out spin–orbit coupling."], "caution": "The crystal's structure or ground state is in some doubt; see the notes after the results.", "structure": {"cell": {"a": 6.162}, "sites": [["Nb", "4a", 0, 0, 0], ["Ru", "4c", 0.25, 0.25, 0.25], ["Sb", "4b", 0.5, 0.5, 0.5]], "relaxed_in": "r²SCAN", "starting_structure": "a calculated one from the Materials Project"}, "values": {"powder_d_pm_per_V": 71.3, "largest_d_with_pump_and_harmonic_polarised_alike_pm_per_V": 97.4, "light_polarised_for_that_d": "along [111]", "d_pm_per_V": {"d14": 84.4}, "refractive_index": 4.485, "miller_ratio_pm_per_V": 0.01}, "ground_state": {"method": "r²SCAN", "program": "dft", "energy_above_hull_meV_per_atom": 0, "magnetic_order": "none"}, "notes_on_the_results": {"notes": ["Miller's ratio is the powder's d over the cube of the mean linear susceptibility. The run bounds its own numerical error at 1.06 pm/V in an entry of d.", "The remaining notes are on the crystal's structure and ground state.", "Without spin–orbit coupling, a narrow gap in r²SCAN of a compound of Sb, Te, Hg or Tl can be too wide as well as too narrow."]}, "run_times": {"this_property": ["r²SCAN DFPT Raman tensors and χ⁽²⁾ with their ground state (3 atoms, 6×6×6 k-mesh, 6×6×6 k-mesh for the density and further k-points of its own for the field's response): 14 s on 16 vCPUs (Intel Xeon)."]}}